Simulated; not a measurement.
{"material": "amorphous Ge₃₉Te₃₃Se₂₈", "nominal_atomic_percent": {"Ge": 39.0, "Se": 28.0, "Te": 33.0}, "how_its_cells_were_made": "A learned potential (a NEP) cooled 6 melts of about 100 atoms (starting temperature 1200 K) at 0.7 K/ps, under 0.3 GPa, and another, PET-MAD, annealed them. VASP, in r²SCAN+rVV10 without spin, then relaxed each glass's atoms and volume at 0 K. The melts were cooled under a load, which was chosen to bring six trial glasses near their measured densities. So fast a quench leaves more disorder than a real glass has, and the composition may really crystallise or unmix.", "cell": "Number 3 of 6. One cell's values scatter about the glass's.", "atoms_in_the_cell": {"Ge": 39, "Se": 28, "Te": 33}, "structure": {"method": "A learned potential's quench, last relaxed in r²SCAN+rVV10 by our DFT code.", "cubic_cell_side_angstrom": 14.476, "positions_angstrom": {"Ge": [[3.72, 9.44, 6.07], [14.21, 0.16, 8.75], [5.61, 11.18, 13.55], [11.65, 10.62, 5.73], [7.61, 11.64, 2.65], [13.35, 4.34, 4.2], [9.72, 13.1, 5.65], [3.42, 6.39, 7.66], [1.65, 2.23, 1.09], [5.89, 3.55, 7.94], [12.52, 13.79, 12.34], [9.02, 1.8, 11.69], [7.18, 7.16, 6.6], [9.96, 4.02, 1.31], [7.0, 4.72, 13.85], [9.47, 7.65, 9.33], [10.51, 1.73, 9.66], [12.62, 9.42, 11.42], [10.08, 5.84, 4.32], [9.08, 9.76, 12.5], [13.18, 0.47, 2.14], [3.24, 2.34, 4.42], [1.54, 10.73, 13.73], [4.69, 7.88, 14.41], [10.46, 12.92, 0.87], [2.21, 14.47, 1.97], [2.32, 0.42, 11.55], [6.86, 5.06, 2.74], [5.91, 9.96, 3.45], [13.07, 6.76, 13.16], [12.63, 3.53, 12.18], [5.99, 13.89, 9.02], [13.22, 7.74, 5.58], [6.21, 8.51, 10.65], [9.39, 0.54, 1.88], [0.72, 4.37, 12.04], [1.91, 1.45, 6.34], [8.57, 0.05, 7.31], [2.61, 9.54, 2.43]], "Se": [[12.88, 13.03, 0.78], [4.21, 11.19, 2.01], [4.9, 5.53, 9.24], [12.06, 12.91, 5.22], [0.15, 1.32, 10.85], [6.25, 0.18, 6.75], [12.13, 9.09, 3.93], [8.31, 13.38, 9.36], [7.41, 8.89, 8.29], [11.32, 1.26, 3.33], [8.46, 6.05, 0.78], [9.32, 10.85, 6.24], [11.9, 3.61, 9.84], [8.3, 7.44, 11.53], [7.08, 10.83, 11.35], [0.47, 14.2, 3.57], [13.77, 2.45, 0.93], [8.24, 13.74, 3.83], [8.88, 3.84, 3.76], [4.13, 0.36, 3.33], [11.22, 5.3, 13.12], [9.61, 2.18, 7.49], [5.03, 5.91, 13.11], [7.98, 5.09, 7.26], [2.35, 3.81, 2.74], [3.44, 7.35, 1.92], [0.55, 9.9, 1.24], [1.79, 9.74, 4.67]], "Te": [[2.63, 8.78, 8.36], [0.02, 11.3, 11.62], [0.68, 6.43, 4.48], [9.9, 10.63, 2.0], [10.05, 12.62, 12.79], [5.37, 1.49, 10.54], [2.91, 2.64, 8.45], [6.43, 2.87, 1.06], [13.65, 7.17, 10.61], [11.81, 5.53, 6.31], [11.79, 5.85, 2.33], [11.97, 8.98, 13.92], [8.49, 7.89, 4.42], [1.5, 4.7, 7.05], [13.29, 9.54, 7.47], [11.1, 1.62, 13.3], [6.93, 9.13, 0.29], [8.08, 4.2, 11.51], [2.75, 13.47, 6.24], [4.61, 11.78, 9.65], [2.66, 2.75, 13.2], [2.49, 13.24, 14.07], [10.49, 10.19, 10.08], [0.69, 5.83, 14.29], [5.47, 11.27, 5.8], [3.23, 9.08, 12.55], [4.75, 7.06, 5.4], [7.01, 0.28, 12.43], [5.32, 3.67, 5.2], [6.79, 13.14, 0.7], [11.73, 13.87, 9.5], [13.8, 1.8, 6.65], [2.05, 12.89, 8.87]]}}, "density": {"method": "The volume that VASP's r²SCAN+rVV10 gave after the learned potential's quench.", "known_error": "It was about 4% under the measured density in 32 chalcogenide glasses and films.", "g_per_cm3": 5.07}, "thermal_conductivity": {"method": "Calculated by the harmonic theory of Allen and Feldman, in r²SCAN+rVV10 without spin, by our plane-wave PAW DFT code. That relaxed the cell's atoms again at its volume, to 0.003 eV/Å, and found its force constants by perturbation theory, at 300 eV and Γ. They were interpolated to 4×4×4 wavevectors, with the long-ranged forces of the Born charges. A mode's diffusivity sums its couplings to the others by the heat flux, and we gave that sum's delta function a Gaussian's standard deviation of 0.35 meV, which is four spacings of the lower half of the modes. The modes have Bose–Einstein statistics, and the structure is frozen at every temperature. Anharmonicity, the long free paths of sound waves, any electrons' heat and a film's interfaces are left out.", "known_error": "It usually reads low, and it failed its check on changes. For about 35 chalcogenide glasses and films at room temperature, it gave a median of about 0.75 of the measured value, and 0.6 to 1.15 for eight in ten. Most bulk selenides read about 0.7, as did Ge₂Sb₂Te₅, the best-measured film, while one laboratory's films and two Te-rich glasses mostly read high. It followed the changes among bulk Ge–Ga–Se glasses, but among like tellurides it did worse than assuming none. Other temperatures are unchecked, and many such glasses soften or crystallise below 600 K.", "at_300_k_w_per_m_k": 0.138, "along_x_y_and_z_at_300_k_w_per_m_k": [0.137, 0.142, 0.134], "by_temperature_w_per_m_k": {"100 K": 0.127, "150 K": 0.133, "200 K": 0.136, "250 K": 0.137, "300 K": 0.138, "400 K": 0.138, "500 K": 0.139, "600 K": 0.139}}, "dielectric_response": {"method": "Perturbation theory in r²SCAN+rVV10 by our DFT code, on one shifted k-point, with the ions' part from the harmonic modes at Γ. One soft mode can dominate that part in a cell.", "known_error": "These weren't checked against measurements, and defect levels in a quenched cell's gap can inflate them. In 99 chalcogenide cells the electronic constant was a median 6% above that of a method in VASP, and the static one 9%. In this cell, the program warned that the k-points may be too few for this response.", "electronic_dielectric_constant": 12.5, "static_dielectric_constant": 19.8, "mean_born_charges_e": {"Ge": 2.17, "Se": -1.69, "Te": -1.12}}, "run_times": ["r²SCAN+rVV10 relaxation, perturbation theory with a field and Allen–Feldman sums in our DFT code (100 atoms): 1,141 s on 16 vCPUs (AMD EPYC)."]}